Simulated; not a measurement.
{"formula": "CrCoRuSi", "space_group": "F-43m", "property": "Bader charges", "method": {"name": "r²SCAN, with Bader's analysis of the density", "program": "our DFT code", "known_error": "In our tests on over 100 crystals, our DFT code's and VASP's mean charges of an element differed by 0.01 e in the median, and by about 0.3 e at most, in perchlorates, where our DFT code's match a calculation with all the electrons."}, "notes": ["A Bader charge is not an oxidation state: in a salt it's usually smaller, and in an alloy it also counts how the atoms share the space.", "Our own script averages the atoms' charges, and gives any maximum of the density on a bond between two like atoms of a non-metal or metalloid to those atoms.", "Electrons between the atoms, as in an electride, count as an atom's unless the density has a maximum there.", "The remaining notes are on the crystal's structure and ground state.", "r²SCAN puts the magnetic metals Cr, Fe and Co too low in energy beside many of their compounds, so one that has been made can seem unstable, most of all where that element is among its competing phases.", "r²SCAN can give a metal moments that are too large, or that the real one lacks, and can choose the wrong order."], "structure": {"cell": {"a": 5.759}, "sites": [["Cr", "4a", 0, 0, 0], ["Co", "4c", 0.25, 0.25, 0.25], ["Ru", "4d", 0.75, 0.75, 0.75], ["Si", "4b", 0.5, 0.5, 0.5]], "relaxed_in": "r²SCAN", "starting_structure": "a calculated one from the Open Quantum Materials Database"}, "values": {"mean_charges_e": {"Cr": 0.87, "Co": -0.17, "Ru": -0.98, "Si": 0.28}, "mean_basin_volumes_Å3": {"Cr": 9.2, "Co": 11.1, "Ru": 16.1, "Si": 11.4}}, "ground_state": {"method": "r²SCAN", "program": "our DFT code", "energy_above_hull_meV_per_atom": 84, "magnetic_order": "ferromagnetic"}, "run_times": {"this_property": ["Our DFT code, r²SCAN single point with Bader charges (4 atoms, 16×16×16 k-mesh, spin-polarised): 64 s on 4 vCPUs (AMD EPYC)."]}}